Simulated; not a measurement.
{"kind": "the pinning of a ferroelectric domain wall by a point defect", "material": "LiNbO₃", "phase": "the lithium niobate structure (R3c, on hexagonal axes), whose non-polar parent is R-3c", "condition": "on its own relaxed lattice", "wall": "180° wall on (11-20), the Y wall", "defect": "Ca in place of Li, with a charge of +1", "site": "at (0.25, 0.25, 0.25) of the non-polar parent's rhombohedral cell", "method": "Plane-wave PAW DFT at 0 K, with no applied field and no zero-point energy, in our DFT code, whose builds are named with the runs below. The main method is r²SCAN+rVV10, on whose forces the structures were relaxed. The periodic cell has 220 sites and two walls, and is 28 Å long. Its vectors are held at the clean cell's, midway through a step. The defect repeats every 8.9 Å along the wall, one to 82 Å², and every energy is for that area. A uniform background balances its charge, with no correction. Its images make a charged sheet, whose field can attract a wall that is more polarisable than a domain. One wall was put at 4 places, 2.6 Å apart. At each, the defect began on its own site, wherever the switching had carried that, and its diffusion wasn't searched. Deep in a domain the defect lies 9.0 Å or more from either wall. Each time DFT relaxed it, the learned potential PET-MAD then relaxed 11 shaken copies, and DFT tried the lowest other forms that it found, and those from the wall's other places, if any. Switching carries the defect along, and a wall that leaves it behind wasn't calculated. A wall's stated distance leaves out any slide or lean of under a fifth of a step. At its lowest place, the host's moves and any empty site count from a clean cell whose wall lies only about there, which can shift them by 0.1 Å or more. A climbing elastic band joins each place to the next. It began on the clean wall's path, and on another too where PET-MAD found a lower one from other orders of the moving rows. The values in r²SCAN, PBEsol, LDA and HSE06 are single points on the main method's structures, stretched to each one's own lattice, which tend to agree better than separate relaxations would. A step has separate humps for Li's and Nb's crossings, and the LDA's higher one can differ from the main method's, so no barrier is given in the LDA, and its energies at the bands' tops may lie under its own tops. Our DFT code's energies are on a shifted 2×2×1 k-mesh, at a cutoff of 540 eV (510 in HSE06). Its search for lower electronic states was on for each of those points, which were closed shells, without spin.", "numerical_checks": "For 55 cases in AlN, GaN and ZnO, a cell of 1.5 or 2 times the area, with longer columns, changed 54 bindings by 0.012 eV on average (7% of their mean size, and 0.15 eV at most, though some under 0.04 eV rose by half or more), and one by 0.22 eV, or 46% (GaN's N vacancy with a charge of +3, which took another form in the wider cell). But the barrier through the defect, less the clean wall's, fell in 46 of the 47 that have one, on average by about 100% of its mean size, and in nine enough to change its sign. For three defects in PbTiO₃, at 2.25 times the area, those two changes were 27% and 87%. For six at HfO₂'s Pbca wall, at twice the area, they were 7% and 104%, and for a charged vacancy the second changed sign. At another of HfO₂'s (010) walls three bindings fell by 8 to 38%, most for a charged vacancy that had held the wall partway through a step. So barriers, and such bindings, hold only for the cell that is named. Other walls of fluorites, and the niobates, hadn't been compared so. In 16 cases VASP's bindings on the same structures differed by 4% on average. Three times as many shaken copies changed none of 15 defects in AlN, HfO₂ and PbTiO₃ by over 1 meV, but shakes can miss a lower form altogether. Only fluorites can have had such starts, and the method says if they did. ", "series": ["The 180° wall on (11-20), the Y wall, in LiNbO₃, on its own relaxed lattice, with a defect at (0.25, 0.25, 0.25) of the non-polar parent's rhombohedral cell, in a supercell of 220 sites, changing the defect"], "lab_check": "No measured barrier or binding energy was found, nor any directly measured wall energy, so those are unchecked. The main method met all three marks on walls' structure, which were set beforehand. Across LiNbO₃'s Y wall Nb's shift changes by 55.5 pm, against an imaged 55 (1% more), and goes from −90% to +90% in 4.8 Å, against 2.6 to 5.2 (arXiv:1807.06525). The Y wall is 11% lower than the X wall, and is the one that real domains favour (as quoted in arXiv:1611.02059).", "frame": "The wall lies in the xy plane, with the domain A above it and B below, and a step moves it upwards, so that B grows. From the non-polar parent, A's cations are shifted against its anions towards +x, and B's towards −x, and at a 90° wall both towards +z as well. A row is a line of atoms along x.", "meanings": "The binding energy is how far the lowest of the wall's places lies below the defect deep in the domain that it prefers. It's about zero or negative for a defect that repels the wall. The highest climb is the largest rise from any place to a later one as the wall passes, where steps beyond those calculated are taken to have the clean barrier.", "binding_energy_eV": {"r²SCAN+rVV10": 0.037, "r²SCAN": 0.033, "PBEsol": 0.026, "LDA": 0.028, "HSE06": 0.03}, "energy_deep_in_B_less_that_deep_in_A_eV": {"r²SCAN+rVV10": 0.0, "r²SCAN": -0.001, "PBEsol": 0.001, "LDA": 0.003, "HSE06": -0.001}, "clean_wall's_barrier_eV": {"r²SCAN+rVV10": 0.212, "r²SCAN": 0.214, "PBEsol": 0.172}, "barrier_of_the_step_through_the_defect_upwards_and_downwards_eV": {"r²SCAN+rVV10": [0.163, 0.121], "r²SCAN": [0.156, 0.119], "PBEsol": [0.141, 0.104], "HSE06": [0.14, 0.109]}, "highest_climb_to_pass_the_defect_upwards_and_downwards_eV": {"r²SCAN+rVV10": [0.249, 0.249], "r²SCAN": [0.246, 0.247], "PBEsol": [0.199, 0.199], "HSE06": [0.249, 0.251]}, "as_the_wall_passes": {"states": ["defect deep in A", "wall 3.9 Å below the defect", "top of band 1", "wall 1.3 Å below the defect", "top of band 2", "wall 1.3 Å above the defect", "top of band 3", "wall 3.8 Å above the defect", "defect deep in B"], "energies_eV": {"r²SCAN+rVV10": [0.0, 0.013, 0.201, 0.008, 0.17, 0.049, 0.191, -0.037, 0.0], "r²SCAN": [0.0, 0.021, 0.201, 0.023, 0.18, 0.06, 0.191, -0.033, -0.001], "PBEsol": [0.0, 0.014, 0.173, 0.017, 0.158, 0.054, 0.171, -0.026, 0.001], "LDA": [0.0, -0.001, 0.157, -0.007, 0.148, 0.049, 0.177, -0.028, 0.003], "HSE06": [0.0, 0.03, 0.2, 0.034, 0.174, 0.065, 0.184, -0.032, -0.001]}}, "in_r²SCAN+rVV10": {"clean_wall_energy_mJ_per_m2": 174, "single_domain": {"lattice_Å": {"a": 5.117, "c": 13.838}, "change_of_polarisation_as_the_wall_passes_by_Berry_phases_µC_per_cm2": 165.4}, "deep_in_A": {"Ca in place of Li": {"distances_to_the_nearest_counter_ions_Å": [2.18, 2.18, 2.19, 2.4, 2.4, 2.4], "Bader_charge": 1.56}, "furthest_move_of_a_host_atom": "O, by 0.25 Å"}, "deep_in_B": {"Ca in place of Li": {"distances_to_the_nearest_counter_ions_Å": [2.18, 2.18, 2.19, 2.4, 2.4, 2.4], "Bader_charge": 1.56}, "furthest_move_of_a_host_atom": "O, by 0.25 Å"}, "at_the_lowest_of_the_wall's_places": {"Ca in place of Li": {"distances_to_the_nearest_counter_ions_Å": [2.18, 2.19, 2.19, 2.4, 2.42, 2.42], "Bader_charge": 1.56}, "furthest_move_of_a_host_atom": "O, by 0.25 Å"}}, "from_the_last_filled_level_to_the_first_empty_one_on_the_k-mesh_deep_in_A_deep_in_B_and_at_the_lowest_place_eV": {"r²SCAN+rVV10": [3.64, 3.64, 3.61], "HSE06": [4.62, 4.62, 4.59], "with_the_walls_and_no_defect": {"r²SCAN+rVV10": 3.61, "HSE06": 4.6}}, "structure_in_r²SCAN+rVV10": {"about": "The atoms within 3.9 Å of the defect at the lowest of the wall's places, in Å from it.", "atoms": ["Ca 0.000 0.000 0.000", "O 0.442 1.888 0.986", "O 0.496 -1.794 1.153", "O 0.479 -0.043 -2.138", "O -1.830 -0.180 1.544", "O -1.831 -1.253 -0.963", "O -1.832 1.448 -0.646", "O 2.615 0.237 1.577", "O 2.663 -1.474 -0.671", "O 2.693 1.317 -1.010", "O 0.424 -2.712 -1.615", "Nb -1.016 3.029 0.020", "O 0.372 0.023 3.174", "Nb -0.976 -1.538 2.631", "Nb -0.992 -1.489 -2.671", "O 0.417 2.783 -1.599", "Nb -3.280 -0.005 -0.013", "Nb 1.389 -3.042 -0.027", "Nb 1.361 1.561 -2.667", "Nb 1.357 1.556 2.690", "Li 2.016 2.890 0.024", "Li 2.067 -1.453 2.480", "Li 2.010 -1.421 -2.610", "Nb 3.625 0.001 -0.002", "Li -2.542 1.492 2.506"]}, "run_times": ["r²SCAN+rVV10 relaxation of the unit cell in our DFT code, with starts or steps proposed by the learned potential PET-MAD, and its Berry phases (10 atoms): 77 s on 8 vCPUs (AMD EPYC).", "r²SCAN+rVV10 relaxations and elastic bands of a clean wall in our DFT code, with starts or steps proposed by the learned potential PET-MAD (110 atoms): 1,343 s on 8 vCPUs (AMD EPYC).", "r²SCAN+rVV10 single points in our DFT code, with a search for lower electronic states, 3 runs (110 to 220 atoms): 279 to 3,839 s each on 16 vCPUs (AMD EPYC, Intel Xeon).", "r²SCAN+rVV10 relaxations and elastic bands of the clean wall in the defect's cell, in our DFT code, with starts or steps proposed by the learned potential PET-MAD (220 atoms): 1,283 s on 32 vCPUs (AMD EPYC).", "r²SCAN+rVV10 relaxations of the defect with the wall at one place, in our DFT code, with starts or steps proposed by the learned potential PET-MAD, 6 runs (220 atoms): 206 to 339 s each on 16 vCPUs (AMD EPYC).", "r²SCAN+rVV10 relaxations in our DFT code, where the defect's forms at the wall's places differed, from each other's: 6 s on 16 vCPUs (AMD EPYC).", "r²SCAN+rVV10 elastic bands of one step of the wall, in our DFT code, with starts or steps proposed by the learned potential PET-MAD, 3 runs (220 atoms): 1,266 to 3,941 s each on 16 vCPUs (AMD EPYC, Intel Xeon).", "r²SCAN relaxation of the unit cell in our DFT code, with starts or steps proposed by the learned potential PET-MAD, and its Berry phases (10 atoms): 94 s on 8 vCPUs (AMD EPYC).", "r²SCAN single points in our DFT code, with a search for lower electronic states, 2 runs (220 atoms): 487 to 1,313 s each on 16 vCPUs (AMD EPYC).", "PBEsol relaxation of the unit cell in our DFT code, with starts or steps proposed by the learned potential PET-MAD, and its Berry phases (10 atoms): 50 s on 8 vCPUs (AMD EPYC).", "PBEsol single points in our DFT code, with a search for lower electronic states, 2 runs (220 atoms): 149 to 794 s each on 16 vCPUs (AMD EPYC, Intel Xeon).", "LDA relaxation of the unit cell in our DFT code, with starts or steps proposed by the learned potential PET-MAD, and its Berry phases (10 atoms): 43 s on 8 vCPUs (AMD EPYC).", "LDA single points in our DFT code, with a search for lower electronic states, 2 runs (220 atoms): 140 to 284 s each on 16 vCPUs (AMD EPYC).", "HSE06 relaxation of the unit cell in our DFT code, with starts or steps proposed by the learned potential PET-MAD (10 atoms): 138 s on 8 vCPUs (AMD EPYC).", "HSE06 single points in our DFT code, with a search for lower electronic states (220 atoms): 99 s on one H200.", "HSE06 single points in our DFT code, with a search for lower electronic states (220 atoms): 155 s on one H100."]}